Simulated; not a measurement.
{"formula": "BaAgW2O8", "space_group": "P-1", "property": "band gap and magnetic moments under pressure", "method": {"name": "r²SCAN, from cells of slightly less and more volume with the shape and atoms relaxed, at 0 K", "program": "dft", "known_error": "In our tests of r²SCAN on nine mostly stiff crystals without moments, the gap's dE/d ln V was on average 1.0 eV from the measured one and its dE/dP 7 meV per GPa, though a soft crystal's error per GPa can be many times that, and those tests say nothing of a magnet's slopes."}, "notes": ["The slopes leave out spin–orbit coupling, which can change them.", "The remaining notes are on the crystal's structure and ground state.", "r²SCAN can choose the wrong magnetic order, or give one to a crystal that really has none."], "caution": "Some of these results are doubtful; see the notes after them.", "structure": {"cell": {"a": 4.965, "b": 6.244, "c": 6.738, "alpha": 108.26, "beta": 91.32, "gamma": 110.83}, "sites": [["Ag", "1a", 0, 0, 0], ["Ba", "1f", 0.5, 0, 0.5], ["W", "2i", 0.2476, 0.5222, 0.8453], ["O", "2i", 0.1355, 0.676, 0.1601], ["O", "2i", 0.2258, 0.7853, 0.797], ["O", "2i", 0.285, 0.3461, 0.5961], ["O", "2i", 0.3519, 0.3113, 0.0043]], "relaxed_in": "r²SCAN", "starting_structure": "a calculated one from the Alexandria database"}, "values": {"gap_slope_with_pressure_meV_per_GPa": 14.2, "gap_slope_with_log_volume_eV": -0.74, "least_direct_gap_slope_with_log_volume_eV": -0.22, "log_moment_slope_with_log_volume": -0.04, "hydrostatic_bulk_modulus_GPa": 52.2}, "ground_state": {"method": "r²SCAN", "program": "dft", "energy_above_hull_meV_per_atom": 40, "band_gap_eV": 0.41, "band_gap_with_spin_orbit_eV": 0.41, "magnetic_order": "antiferromagnetic"}, "notes_on_the_results": {"notes": ["With 2% less and more volume (steps of 0.02 in ln V), and the shape and atoms relaxed, in the same magnetic order, the pressure changes by +1.10 and −0.99 GPa, which is a bulk modulus of 52.2 GPa. Each 1% of volume changes a by 0.13%, b by 0.17% and c by 0.84%, and the angles too.", "The r²SCAN gap changes by +15 meV when squeezed and by −15 meV when stretched, so dE/d ln V is −0.74 eV and dE/dP is 14.2 meV per GPa.", "The least direct gap changes by +4 meV when squeezed and by −5 meV when stretched, so its dE/d ln V is −0.22 eV and its dE/dP is 4.2 meV per GPa.", "The integral of the spin density's size, which is 0.07 μB per atom, changes by +0.05% when squeezed and by −0.12% when stretched, so d ln m/d ln V is −0.04.", "A slope of under 1 eV in the volume is within the method's error, so even its sign is unsure.", "The remaining notes are on the crystal's structure and ground state.", "Without a U, the gap in r²SCAN of a compound with moments on an open d shell can be several times too narrow."]}, "run_times": {"this_property": ["r²SCAN relaxation in a fixed cell, 11 runs (24 atoms, 120 k-points, spin-polarised): from 51 s (4 steps) to 2.0 min (6 steps) on 16 vCPUs (AMD EPYC), summing to 13 min.", "r²SCAN single point with band energies, 3 runs (24 atoms, 120 k-points, bands at 77 k-points, spin-polarised): 35 to 46 s each on 16 vCPUs (AMD EPYC), summing to 1.9 min.", "Together these used 3.9 vCPU-hours."]}}